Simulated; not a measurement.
{"formula": "Ca2Rh4Sn3", "space_group": "Cmce", "property": "electric field gradients and quadrupole couplings", "method": {"name": "r²SCAN", "program": "dft", "known_error": "In our tests on 74 crystals, 83 quadrupole couplings of various elements lay typically 10% from the measured ones, and within 25% four times in five, though small ones can be far off."}, "notes": ["The gradients are for atoms at rest. Vzz is the tensor's principal value of largest size. A coupling is the size of eQVzz/h, for the isotope's tabulated quadrupole moment Q (Stone, IAEA, INDC(NDS)-0833, 2021). A site's number counts its element's sites in the structure's order.", "Spin–orbit coupling is left out, which can move the gradients at and beside Sn. In our tests it moved some heavy elements' by next to nothing, and Bi's in Bi₂Se₃ by over half."], "caution": "Some of these results are doubtful; see the notes after them.", "structure": {"cell": {"a": 6.041, "b": 15.889, "c": 7.373}, "sites": [["Ca", "8f", 0, 0.1007, 0.4191], ["Rh", "8e", 0.25, 0.4306, 0.25], ["Rh", "8f", 0, 0.1728, 0.0226], ["Sn", "4a", 0, 0, 0], ["Sn", "8e", 0.25, 0.2658, 0.25]], "relaxed_in": "r²SCAN", "starting_structure": "a calculated one from the Open Quantum Materials Database"}, "values": {"sites": {"Ca": {"Vzz_1e21_V_per_m2": 1.67, "asymmetry": 0.14, "Vzz_axis": "at 86° to its shortest bond (to Rh)", "isotope": "43Ca", "quadrupole_coupling_size_MHz": 1.64, "highest_NQR_line_MHz": 0.352}, "Rh1": {"Vzz_1e21_V_per_m2": -4.97, "asymmetry": 0.64}, "Rh2": {"Vzz_1e21_V_per_m2": -4.47, "asymmetry": 0.57}, "Sn1": {"Vzz_1e21_V_per_m2": -13.4, "asymmetry": 0.94}, "Sn2": {"Vzz_1e21_V_per_m2": 11.7, "asymmetry": 0.64}}}, "ground_state": {"method": "r²SCAN", "program": "dft", "energy_above_hull_meV_per_atom": 1, "magnetic_order": "none"}, "notes_on_the_results": {"notes": ["Among the atoms of Ca, Vzz lies along 2 different directions.", "At Rh1, Rh2, Sn1 and Sn2, a coarser mesh of k-points may change the gradient by up to a quarter, or by 0.04 × 10²¹ V/m² where it is small.", "Where the asymmetry is near 1, Vzz's sign and axis say little."]}, "run_times": {"this_property": ["r²SCAN single point with electric field gradients, 2 runs (18 atoms): 12 s (240 k-points) and 55 s (576 k-points) on 16 vCPUs."]}}